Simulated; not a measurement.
{"formula": "Ac3NiAl2O9", "space_group": "P-3m1", "property": "magnetic ordering temperature, exchange couplings and magnons", "method": {"name": "r²SCAN linear response, with a classical Monte Carlo", "program": "The DFT code and UppASD 6.0.2"}, "notes": ["These values belong to the calculated collinear order, which may well not be the real one, and another order would have others.", "The spins are turned slightly, with all the electrons free to relax, and the energy is mapped on E = −Σ J e·e over pairs of unit vectors, so a positive J favours parallel spins.", "The response leaves out the U with which the crystal was relaxed.", "The Curie–Weiss temperature is much rougher than an ordering temperature, and can have the wrong sign where couplings compete.", "A coupling's neighbours are the number of such pairs that an atom of its first site has, on average.", "The values leave out spin–orbit coupling.", "The remaining notes are on the crystal's structure and ground state.", "r²SCAN+U can choose the wrong magnetic order, or give one to a crystal that really has none."], "caution": "Some of these results are doubtful; see the notes after them.", "structure": {"cell": {"a": 5.482, "c": 6.744}, "sites": [["Ni", "1a", 0, 0, 0], ["Al", "2d", "1/3", "2/3", 0.3417], ["Ac", "1b", 0, 0, 0.5], ["Ac", "2d", "1/3", "2/3", 0.8398], ["O", "3f", 0.5, 0, 0.5], ["O", "6i", 0.1706, 0.8294, 0.1707]], "relaxed_in": "r²SCAN+U (U = 2.4 eV on Ni)", "starting_structure": "a calculated one from the Alexandria database"}, "values": {"curie_temperature_K": 198, "mean_field_temperature_K": 337, "curie_weiss_temperature_K": 337, "model_keeps_the_order": true, "magnon_bandwidth_meV": 268, "spin_wave_stiffness_meV_Å2": 476, "exchange_stiffness_pJ_per_m": 1.1, "mean_spins_with_what_they_induce_μB": {"Ni": 1.0}, "chief_couplings": [{"pair": "Ni–Ni", "distance_Å": 5.48, "neighbours": 6, "J_meV": 14.6}, {"pair": "Ni–Ni", "distance_Å": 6.74, "neighbours": 2, "J_meV": 0.25}, {"pair": "Ni–Ni", "distance_Å": 9.49, "neighbours": 6, "J_meV": -0.42}]}, "ground_state": {"method": "r²SCAN+U", "program": "dft", "energy_above_hull_meV_per_atom": 30, "magnetic_order": "ferromagnetic", "kind_of_order_is_decided_in_this_method": false}, "notes_on_the_results": {"notes": ["An oxide or a halide without a gap is often a false metal, whose couplings can be far from the real crystal's.", "In this calculation it is a metal.", "All of one atom's couplings add up to: Ni +87.1 meV. The model fades them out between 12 and 24 Å, and each sum is of the faded ones, though the chief couplings are given whole.", "In the model this order is stable against every small turn, so no spiral, canting or other order lies lower.", "Moments this small change their size as they turn, which the model leaves out, so the temperatures may be wrong by a factor of two or more.", "The magnons are from linear spin-wave theory without anisotropy. Their stiffness is the geometric mean of three principal values that run from 68 to 1300 meV Å². The higher magnons would be broadened by the electrons' spin flips. The model holds these small moments at a fixed size, so its magnons may be far off.", "The response is on a k-mesh of 486 points, with a smearing of 0.1 eV.", "A metal's distant couplings converge slowly. In our test on 142 metals of up to 16 atoms, by the force theorem, a k-mesh 1.5 times as fine, with the couplings faded out by 36 Å, changed the mean-field temperature by a median 1%. It changed those stiffnesses and magnon speeds that we would give as values by a median 3%, and one in ten by over 14%, and it reversed the order's stability against small turns in 9 of the metals.", "The remaining notes are on the crystal's structure and ground state.", "The magnetic order is undecided, since the lowest states are too close to rank with confidence.", "The ground state's Fermi level lies about 0.3 eV below a gap of about 2.5 eV, with 1 hole between them for every 15 atoms.", "The crystal comes out as a metal with its U, which suits insulators: a U favours moments, and an order of charges or orbitals that would open a gap can be missed."]}, "run_times": {"this_property": ["r²SCAN single point (15 atoms, 100 k-points, spin-polarised, light settings): 25 s on 4 vCPUs (Intel Xeon).", "r²SCAN single point with exchange couplings (15 atoms, 486 k-points, spin-polarised): 4.8 min on 8 vCPUs (Intel Xeon).", "UppASD, classical Heisenberg Monte Carlo temperature scan with the model's ground state and spin waves (1 spin and 171 couplings per cell, supercells of some thousands of spins): 1.9 min on 2 vCPUs (Intel Xeon).", "Together these used 44 vCPU-minutes."]}}